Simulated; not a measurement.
{"formula": "Rb2K2PdO4", "space_group": "C2/m", "property": "relaxed structure and formation energy", "method": {"name": "r²SCAN", "program": "dft", "known_error": "On oxides and halides in our tests, it missed measured formation enthalpies by 0.07 eV per atom and volumes by 1% on average. Its competing phases and elements may have used any of our builds. Put on one zero, their energies agreed within 0.13 meV per atom in nine of ten, but about one magnetic run in fifty ended in another state."}, "notes": ["A learned potential took the relaxation's first steps, and DFT finished it. No distortion of lower symmetry was looked for, except any that an order of spins or orbitals brings, so the crystal may be unstable against one.", "The hull is built from a list of measured and predicted phases of these elements, in the same method. Most of those were relaxed by a learned potential and then loosely by DFT, which in a few left the potential's cell as it was.", "In our tests the cohesive energies of 22 transition metals missed by 0.4 eV per atom on average, and a compound carries its elements' errors in proportion.", "The formation energy is relative to bcc Rb, bcc K, fcc Pd (ferromagnetic in r²SCAN, unlike the real metal; the moments lower that metal by about 10 meV per Pd atom) and O₂ molecules.", "Our list of phases has no other structure of this formula, so none was compared.", "Its gap is called direct or indirect in the zone of the magnetic cell, which is twice as large as the crystal's primitive cell and folds its bands.", "r²SCAN can choose the wrong magnetic order, or give one to a crystal that really has none."], "caution": "Some of these results are doubtful; see the notes after them.", "structure": {"cell": {"a": 9.489, "b": 6.432, "c": 5.985, "beta": 106}, "sites": [["Rb", "4i", 0.3808, 0, 0.1632], ["K", "4i", 0.1902, 0, 0.5927], ["Pd", "2a", 0, 0, 0], ["O", "8j", 0.11, 0.2128, 0.2062]], "relaxed_in": "r²SCAN", "before_relaxation": {"source": "a calculated one, made by putting other elements into a structure from the Materials Project or the Crystallography Open Database and relaxing it with the learned potential PET-OMat", "space_group": "C2/m", "cell": {"a": 9.723, "b": 6.518, "c": 6.22, "beta": 108.14}, "sites": [["Rb", "4i", 0.3827, 0, 0.1576], ["K", "4i", 0.1929, 0, 0.5828], ["Pd", "2a", 0, 0, 0], ["O", "8j", 0.1138, 0.2119, 0.2012]]}}, "values": {"formation_energy_eV_per_atom": -1.124, "energy_above_hull_meV_per_atom": 36, "cohesive_energy_eV_per_atom": 3.2, "band_gap_eV": 0.19, "gap_is_direct": false, "least_direct_gap_eV": 0.2, "density_g_per_cm3": 3.97, "volume_Å3_per_atom": 19.51, "magnetic_order": "antiferromagnetic", "kind_of_order_is_decided_in_this_method": false, "net_moment_μB_per_formula_unit": 0.0, "dimensions_of_bonding": 3, "is_polar": false, "nearest_neighbours_Å": {"Pd–O": 1.94, "K–O": 2.61, "Rb–O": 2.81}, "neighbours": {"Rb": "6 O (2 at 2.81, 2 at 2.90 and 2 at 2.98 Å)", "K": "4 O (2 at 2.61 and 2 at 2.68 Å) [KO₄, all to one side, with angles of 63, 87, 92 and 139°]", "Pd": "4 O at 1.94 Å [PdO₄ square]", "O": "1 Pd at 1.94 Å, 2 K at 2.61 and 2.68 Å and 3 Rb (1 at 2.81, 1 at 2.90 and 1 at 2.98 Å)"}, "shortest_distances_of_other_pairs_Å": {"Rb–Rb": 3.37, "Rb–K": 3.4, "K–Pd": 3.41, "K–K": 3.47, "Rb–Pd": 3.47}, "lowest_mixture_of_other_formulas": [{"formula": "K2PdO2", "space_group": "Immm", "share_of_atoms": 0.556, "formation_energy_eV_per_atom": -1.188, "structure_is_from": "the Materials Project"}, {"formula": "Rb2O2", "space_group": "Immm", "share_of_atoms": 0.444, "formation_energy_eV_per_atom": -1.125, "structure_is_from": "the Materials Project"}], "energy_above_that_mixture_meV_per_atom": 36}, "notes_on_the_results": {"notes": ["The magnetic order is undecided, since the lowest states are too close to rank with confidence.", "In its magnetic order, a distortion shifts atoms by up to 0.06 Å, which is averaged out in the structure that is given. Before that averaging, Pd has 4 O (2 at 1.91 and 2 at 1.97 Å).", "Without a U, the gap in r²SCAN of a compound with moments on an open d shell can be several times too narrow."]}, "run_times": {"relaxation_and_ground_state": ["The learned potential PET-MAD, first guess at the structure, which DFT may not use (9 atoms): 14 s on 4 vCPUs (Intel Xeon).", "r²SCAN single point, 3 runs (9 atoms): from 8 s (180 k-points, light settings) to 21 s (180 k-points, spin-polarised, light settings) on 4 vCPUs (Intel Xeon), summing to 38 s.", "r²SCAN single point, 14 runs (spin-polarised): from 6 s (9 atoms, 6×6×6 k-mesh, light settings) to 49 s (36 atoms, 64 k-points, light settings) on 16 vCPUs (Intel Xeon), summing to 4.6 min.", "r²SCAN relaxation, 3 runs (spin-polarised): from 21 s (9 atoms, 245 k-points, 6 steps) to 49 s (18 atoms, 120 k-points, 8 steps) on 16 vCPUs (Intel Xeon), summing to 1.9 min.", "r²SCAN single point with band energies, 2 runs (18 atoms, 120 k-points, spin-polarised): 44 s (bands at 38 k-points) and 60 s (bands at 240 k-points) on 16 vCPUs (Intel Xeon).", "Together these used 2.2 vCPU-hours."]}}